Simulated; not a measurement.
{"formula": "Rb2PbHg2Se4", "space_group": "C2/m", "property": "band gap", "method": {"name": "HSE06, without phonons or spin–orbit coupling, but for the values that name the coupling", "program": "dft", "known_error": "In our tests on 150 semiconductors to which it gave 1 to 4 eV, HSE06 missed the measured gap by 0.3 eV on average, and was up to about 1 eV too narrow in ionic ones."}, "notes": ["HSE06's band edges were sought on its k-mesh, at points where the ground state's bands lie at or near their edges, and where its own levels pointed to a narrower gap. So a place that symmetry doesn't fix is usually taken from those bands, and is only rough.", "The change that spin–orbit coupling makes to the gap is from HSE06 made self-consistent with it.", "Coordinates of k are in the reciprocal axes of the conventional cell."], "values": {"band_gap_eV": 1.5, "gap_type": "indirect", "valence_top_at": "near k = (1, 0.2, −0.5)", "conduction_bottom_at": "Γ", "least_direct_gap_eV": 2.07, "least_direct_gap_at": "Γ", "band_gap_with_spin_orbit_eV": 1.49, "least_direct_gap_with_spin_orbit_eV": 1.96}, "structure": {"cell": {"a": 16.509, "b": 4.389, "c": 8.088, "beta": 109.53}, "sites": [["Rb", "4i", 0.1278, 0, 0.555], ["Pb", "2a", 0, 0, 0], ["Hg", "4i", 0.3352, 0, 0.0121], ["Se", "4i", 0.2073, 0, 0.1939], ["Se", "4i", 0.4837, 0, 0.2556]], "relaxed_in": "r²SCAN+rVV10", "starting_structure": "a calculated one from the Alexandria database"}, "ground_state": {"method": "r²SCAN+rVV10", "program": "dft", "energy_above_hull_meV_per_atom": 16, "band_gap_eV": 1.03, "band_gap_with_spin_orbit_eV": 1.03, "magnetic_order": "none"}, "run_times": {"this_property": ["HSE06 single point with band energies, 2 runs (9 atoms): 14 s (16 k-points, bands at 1 k-point) and 41 s (72 k-points, bands at 5 k-points) on 16 vCPUs (Intel Xeon).", "HSE06+SOC single point with band energies (9 atoms, 16 k-points, bands at 1 k-point): 86 s on 16 vCPUs (Intel Xeon).", "Together these used 38 vCPU-minutes."]}}